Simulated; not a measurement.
{"material": "amorphous SiO₂/largely crystalline HfO₂ with an oxide layer of 75% Tb and 25% P", "family": "dipole layers between amorphous silica and largely crystalline hafnia", "design": {"dopant": "Tb", "codopant": "P", "share": 25}, "added_cations_1e14_per_cm2": {"P": 1.81, "Tb": 5.44}, "method": "Learned potentials made this structure. NEP89 quenched the two films, and PET-MAD relaxed them, and then, with every mass set to 25 u, melted the middle of the stack at 5000 K, held it at 3200 K for 4.5 ps, cooled it to 1400 K in 9 ps and then to 100 K, and relaxed it. r²SCAN in our DFT code at 500 eV (PAW, Γ point, dipole correction) then relaxed it for up to 12 steps, towards 0.12 eV/Å. Atoms tagged 0 stayed where the potentials put them, and those tagged 2 moved as one body. The undoped stacks' and crystalline oxides' values were calculated beforehand in our DFT code, with the same PAW files. A threshold shift is the vacuum step of a blank, which is the same stack with a layer of HfO₂, less this stack's. The learned potential is poor for open 4f shells, so it melted Y in place of Tb, and only the DFT relaxation tells the two apart. There Tb is trivalent, with its 4f electrons held in the core, so their levels are left out of the gap. In trials with P alone, no chain of bonds joined the silica to the hafnia in 3 of 16 cells. The shift of such a cell is that of two separate faces with the oxide between them, and not of a bonded gate stack.", "check_against_measurements": "This method missed its check: for six elements, differences between mean shifts were 0.32 V off, where 0.25 was allowed and predicting no change gives 0.44. That supports a large change's direction, and not its size. The other quantities are unchecked. No measured shift was compared for P. No measured shift was compared for Tb.", "limits": "There is no silicon channel, gate metal or fixed charge, and the layer was put at the interface by hand. The potentials have no explicit long-range electrostatics. PET-MAD's energies favour large dipoles more than r²SCAN's do, so it probably exaggerates differences between layers. The slab's free faces can set its gap. The melt's height is fixed by an assumed volume for each oxide, which the added thickness mostly repeats.", "note": "This is one small glass. Its step scatters from glass to glass by 0.6 to 1.2 V, depending on the layer, so only the mean of many is a prediction. A state's shares are as our DFT code divides it among the atoms, and another division would give other shares.", "caution": "Some of these results are doubtful; see the notes after them.", "zero_of_the_shifts": "The blank only adds HfO₂ to HfO₂, which should shift nothing, yet its vacuum step lies 0.26 ± 0.05 V from that of the stack with no layer, for an unknown cause. So the zero of these shifts is unsure by about that much, and those from the blank were mostly more negative than the measured ones.", "threshold_shift_of_all_cells_V": {"mean": -0.314, "standard_error": 0.079, "cells": 126, "mean_from_the_stack_with_no_layer": -0.048}, "r2SCAN": {"vacuum_step_hafnia_less_silica_eV": -1.072, "slab_gap_eV": 4.28, "highest_filled_state_shares": {"O": 0.95, "Si": 0.0, "Hf": 0.03, "P": 0.0, "Tb": 0.02}, "lowest_empty_state_shares": {"O": 0.49, "Si": 0.01, "Hf": 0.23, "P": 0.01, "Tb": 0.26}, "threshold_shift_V": -0.553, "largest_force_left_eV_per_angstrom": 0.063, "dopants": {"P": {"effective_coordination_number": 3.95, "oxygen_bond_angstrom": 1.537, "share_of_its_oxygens_on_Si": 0.5, "share_of_its_oxygens_on_Hf": 0.12}, "Tb": {"effective_coordination_number": 5.28, "oxygen_bond_angstrom": 2.291, "share_of_its_oxygens_on_Si": 0.17, "share_of_its_oxygens_on_Hf": 0.71}}, "Si_O_Si_bridges": 44, "oxygens_on_one_Si": 8, "O_O_bonds": 0}, "structure_from_the_learned_potentials": {"cell_angstrom": [10.5, 10.5, 30.0], "elements": "O Si O O O O O O O O O O O Si Si Si O O Si Si O O O O Si Si O Si Si O Si O Si O O O O Si O Si Si O O O Si O O O O O Si O O O O O O O Si O Si O Si O O Si Si Si Si O O O O Hf O O O Hf O O O Hf O O Hf O O Hf Hf O O Hf O O O O Hf O O O O Hf Hf O Hf O Hf Hf O Hf O O O Hf O O Hf O O Hf O O O Hf Hf O Hf O O O O Hf Hf O O Hf O O O O O Hf O O O P O O O O O Tb Tb Tb O Tb Tb O Tb P O O O O O O", "tags": "1001100011101111001100100000111001101100011111010110100111100001110011001211212221112211222111111221212222212112122211212211211122122112211122211111111111111111111111", "positions_angstrom": [[6.888, 8.682, 11.834], [8.002, 7.991, 6.377], [7.133, 3.147, 7.748], [7.812, 6.598, 9.785], [3.54, 2.627, 14.39], [8.863, 3.274, 5.84], [6.727, 7.056, 5.99], [1.797, 2.548, 8.827], [8.689, 7.104, 12.596], [2.023, 3.587, 12.664], [3.622, 7.153, 16.693], [3.029, 1.208, 6.913], [9.044, 9.783, 12.832], [5.907, 9.9, 12.15], [8.793, 2.803, 13.982], [0.422, 3.51, 12.354], [7.755, 9.486, 5.715], [6.931, 1.698, 5.491], [4.714, 4.305, 11.451], [2.193, 7.65, 11.846], [6.109, 5.636, 8.123], [7.339, 0.576, 7.851], [8.021, 2.959, 12.537], [2.779, 5.827, 8.729], [5.842, 5.8, 6.536], [6.678, 1.872, 8.618], [9.803, 2.257, 8.296], [6.895, 0.259, 6.293], [4.219, 8.928, 9.879], [10.275, 4.983, 12.33], [10.167, 6.505, 12.911], [10.271, 7.116, 8.508], [10.006, 3.238, 6.977], [0.56, 7.54, 11.996], [5.493, 2.935, 11.726], [5.298, 10.439, 6.295], [5.713, 5.398, 10.809], [6.913, 2.209, 11.648], [10.113, 4.796, 7.423], [2.876, 5.554, 7.129], [8.895, 7.682, 9.166], [7.279, 2.051, 10.089], [8.288, 3.93, 14.99], [4.821, 9.974, 10.988], [8.507, 8.559, 11.905], [10.287, 9.8, 15.113], [8.03, 8.326, 7.962], [3.498, 4.005, 10.435], [1.516, 6.285, 6.544], [1.863, 9.56, 18.64], [8.957, 10.268, 14.388], [4.183, 9.732, 8.461], [6.734, 0.759, 12.291], [0.881, 2.665, 6.328], [4.234, 6.1, 6.405], [9.137, 8.698, 10.403], [0.836, 4.521, 9.875], [2.79, 8.51, 10.554], [2.348, 5.114, 10.094], [3.01, 3.944, 6.935], [10.464, 6.344, 7.084], [6.355, 4.455, 5.721], [4.367, 0.51, 7.498], [10.376, 2.768, 13.67], [0.092, 2.523, 11.058], [6.209, 6.36, 9.584], [2.219, 2.569, 7.247], [7.271, 3.165, 6.135], [0.392, 2.941, 9.511], [5.238, 7.673, 9.642], [9.401, 7.14, 6.078], [5.075, 1.674, 8.401], [7.667, 1.839, 20.91], [9.242, 9.926, 24.081], [5.654, 6.888, 18.515], [0.432, 9.646, 20.689], [5.742, 8.462, 22.688], [9.043, 5.824, 20.425], [2.242, 0.685, 22.501], [2.243, 3.211, 22.689], [7.492, 0.72, 24.457], [3.658, 8.778, 18.058], [9.641, 4.065, 19.777], [2.422, 7.087, 18.903], [7.491, 7.344, 22.977], [3.99, 5.97, 24.449], [7.515, 4.056, 17.559], [3.885, 2.986, 19.159], [2.242, 9.928, 24.082], [3.993, 8.778, 24.509], [9.24, 0.68, 22.498], [5.617, 0.339, 20.207], [9.242, 1.73, 18.717], [2.263, 1.723, 18.542], [5.567, 5.12, 15.492], [7.469, 7.202, 20.789], [7.712, 3.053, 19.282], [3.992, 0.72, 24.452], [2.242, 8.461, 22.69], [0.668, 7.204, 16.991], [5.743, 5.937, 22.496], [2.487, 5.875, 20.427], [3.992, 2.095, 22.982], [9.242, 3.206, 22.693], [5.742, 4.679, 24.078], [7.489, 3.53, 24.507], [3.99, 7.346, 22.979], [0.454, 2.928, 18.769], [7.491, 8.778, 24.504], [5.655, 6.758, 16.442], [3.865, 1.79, 20.8], [0.493, 3.527, 24.507], [7.238, 4.694, 20.358], [5.743, 9.929, 24.081], [9.244, 8.457, 22.689], [0.489, 5.968, 24.457], [9.24, 0.33, 20.31], [7.604, 7.144, 16.593], [9.245, 5.93, 22.496], [2.094, 0.309, 20.321], [2.236, 5.934, 22.499], [3.993, 3.529, 24.507], [0.498, 6.781, 20.706], [0.418, 8.149, 18.953], [0.492, 7.34, 22.983], [0.321, 4.123, 17.15], [5.738, 6.086, 20.369], [4.036, 7.092, 20.938], [0.493, 8.777, 24.509], [7.491, 5.971, 24.449], [9.223, 6.779, 18.719], [2.242, 4.678, 24.08], [7.491, 2.093, 22.983], [3.85, 9.79, 20.233], [2.062, 4.304, 19.16], [0.492, 2.092, 22.981], [5.742, 3.212, 22.687], [5.574, 0.785, 15.633], [4.294, 4.671, 20.165], [0.557, 1.805, 20.701], [5.745, 0.686, 22.5], [9.242, 4.677, 24.081], [0.49, 0.718, 24.453], [5.509, 9.704, 18.424], [7.402, 9.898, 20.302], [3.048, 3.954, 13.81], [2.966, 9.787, 16.387], [7.493, 9.656, 14.966], [5.448, 8.751, 15.882], [9.408, 9.46, 18.671], [2.469, 4.859, 14.862], [6.297, 3.274, 16.028], [7.494, 8.418, 18.578], [1.448, 8.389, 15.167], [2.653, 8.099, 13.306], [3.332, 1.376, 16.209], [2.133, 5.519, 17.042], [2.509, 6.119, 11.339], [9.222, 5.68, 16.419], [5.961, 9.904, 15.069], [5.816, 2.082, 19.043], [4.202, 3.136, 17.174], [5.287, 9.742, 13.665], [4.174, 4.667, 12.981], [8.52, 1.333, 14.608], [10.456, 6.582, 14.498]]}, "structure_after_r2SCAN": {"cell_angstrom": [10.5, 10.5, 30.0], "elements": "O Si O O O O O O O O O O O Si Si Si O O Si Si O O O O Si Si O Si Si O Si O Si O O O O Si O Si Si O O O Si O O O O O Si O O O O O O O Si O Si O Si O O Si Si Si Si O O O O Hf O O O Hf O O O Hf O O Hf O O Hf Hf O O Hf O O O O Hf O O O O Hf Hf O Hf O Hf Hf O Hf O O O Hf O O Hf O O Hf O O O Hf Hf O Hf O O O O Hf Hf O O Hf O O O O O Hf O O O P O O O O O Tb Tb Tb O Tb Tb O Tb P O O O O O O", "tags": "1001100011101111001100100000111001101100011111010110100111100001110011001211212221112211222111111221212222212112122211212211211122122112211122211111111111111111111111", "positions_angstrom": [[6.918, 8.625, 11.723], [8.002, 7.991, 6.377], [7.133, 3.147, 7.748], [7.812, 6.6, 9.778], [3.541, 2.362, 14.181], [8.863, 3.274, 5.84], [6.727, 7.056, 5.99], [1.797, 2.548, 8.827], [8.677, 6.996, 12.508], [2.021, 3.425, 12.508], [3.658, 6.728, 16.541], [3.029, 1.208, 6.913], [9.074, 9.658, 12.83], [5.898, 9.786, 12.108], [8.851, 2.574, 13.956], [0.408, 3.352, 12.302], [7.755, 9.486, 5.715], [6.931, 1.698, 5.491], [4.744, 4.242, 11.384], [2.172, 7.539, 11.777], [6.109, 5.636, 8.123], [7.339, 0.576, 7.851], [8.088, 2.751, 12.518], [2.779, 5.827, 8.729], [5.842, 5.8, 6.536], [6.678, 1.872, 8.618], [9.803, 2.257, 8.296], [6.895, 0.259, 6.293], [4.184, 8.882, 9.852], [10.212, 4.801, 12.283], [10.137, 6.344, 12.806], [10.271, 7.116, 8.508], [10.006, 3.238, 6.977], [0.544, 7.342, 11.869], [5.564, 2.898, 11.649], [5.298, 10.439, 6.295], [5.72, 5.385, 10.799], [6.936, 2.094, 11.627], [10.113, 4.796, 7.423], [2.876, 5.554, 7.129], [8.895, 7.682, 9.166], [7.322, 1.954, 10.074], [8.323, 3.704, 14.934], [4.775, 9.894, 10.989], [8.526, 8.477, 11.868], [10.3, 9.544, 15.135], [8.03, 8.326, 7.962], [3.552, 3.938, 10.338], [1.516, 6.285, 6.544], [1.866, 8.986, 18.456], [8.983, 10.048, 14.41], [4.183, 9.732, 8.461], [6.662, 0.673, 12.306], [0.881, 2.665, 6.328], [4.234, 6.1, 6.405], [9.179, 8.691, 10.388], [0.844, 4.472, 9.886], [2.752, 8.429, 10.494], [2.376, 5.038, 10.066], [3.01, 3.944, 6.935], [10.464, 6.344, 7.084], [6.355, 4.455, 5.721], [4.367, 0.51, 7.498], [10.431, 2.566, 13.626], [0.059, 2.403, 10.998], [6.209, 6.354, 9.581], [2.219, 2.569, 7.247], [7.271, 3.165, 6.135], [0.381, 2.902, 9.496], [5.221, 7.649, 9.611], [9.401, 7.14, 6.078], [5.075, 1.674, 8.401], [7.673, 1.192, 20.726], [9.288, 9.254, 23.905], [5.714, 6.238, 18.329], [0.496, 9.013, 20.547], [5.788, 7.791, 22.512], [9.087, 5.189, 20.252], [2.288, 0.014, 22.325], [2.289, 2.539, 22.514], [7.538, 0.048, 24.281], [3.71, 8.298, 17.918], [9.683, 3.441, 19.597], [2.476, 6.508, 18.77], [7.537, 6.672, 22.802], [4.036, 5.298, 24.273], [7.491, 3.481, 17.462], [3.914, 2.381, 19.0], [2.288, 9.256, 23.907], [4.039, 8.106, 24.333], [9.286, 0.008, 22.322], [5.693, -0.243, 20.038], [9.29, 1.118, 18.537], [2.305, 1.148, 18.335], [5.507, 4.645, 15.376], [7.515, 6.57, 20.604], [7.761, 2.435, 19.112], [4.038, 0.048, 24.277], [2.288, 7.789, 22.514], [0.734, 6.663, 16.871], [5.789, 5.265, 22.32], [2.539, 5.267, 20.269], [4.038, 1.423, 22.806], [9.288, 2.534, 22.517], [5.788, 4.008, 23.902], [7.535, 2.858, 24.332], [4.036, 6.674, 22.804], [0.491, 2.338, 18.56], [7.537, 8.106, 24.328], [5.684, 6.301, 16.26], [3.902, 1.166, 20.631], [0.539, 2.855, 24.332], [7.296, 4.064, 20.211], [5.789, 9.257, 23.905], [9.29, 7.785, 22.514], [0.535, 5.296, 24.282], [9.295, -0.283, 20.138], [7.631, 6.678, 16.416], [9.291, 5.258, 22.321], [2.128, -0.294, 20.147], [2.282, 5.262, 22.323], [4.039, 2.858, 24.331], [0.54, 6.153, 20.555], [0.476, 7.552, 18.849], [0.538, 6.669, 22.807], [0.418, 3.552, 16.977], [5.788, 5.447, 20.186], [4.104, 6.461, 20.768], [0.539, 8.105, 24.333], [7.537, 5.299, 24.273], [9.284, 6.164, 18.547], [2.288, 4.006, 23.905], [7.537, 1.421, 22.807], [3.89, 9.198, 20.012], [2.086, 3.694, 19.042], [0.538, 1.42, 22.806], [5.788, 2.54, 22.511], [5.54, 0.408, 15.611], [4.336, 4.059, 19.979], [0.598, 1.172, 20.522], [5.791, 0.014, 22.325], [9.288, 4.006, 23.905], [0.536, 0.046, 24.277], [5.606, 9.111, 18.285], [7.459, 9.284, 20.174], [3.052, 3.712, 13.671], [3.053, 9.396, 16.287], [7.517, 9.408, 14.928], [5.5, 8.326, 15.725], [9.466, 8.853, 18.543], [2.436, 4.569, 14.739], [6.306, 2.793, 15.893], [7.538, 7.803, 18.477], [1.465, 8.046, 15.157], [2.595, 7.992, 13.241], [3.241, 0.999, 15.993], [2.244, 4.989, 16.942], [2.582, 6.022, 11.319], [9.332, 5.318, 16.281], [5.973, 9.556, 15.014], [5.836, 1.485, 18.858], [4.182, 2.686, 17.022], [5.311, 9.479, 13.601], [4.155, 4.516, 12.906], [8.556, 1.123, 14.624], [10.446, 6.392, 14.382]]}, "notes_on_the_results": {"known_limit": "Where our DFT code holds a lanthanide's 4f shell in the core, it uses pslibrary's PAW files with an added f projector. That projector was set by agreement with VASP, so a repeat in VASP isn't wholly independent. "}, "run_times": ["melt and quench of 2 cells with the learned potential PET-MAD, 64 runs (166 atoms): 2,420 to 5,360 s each on 4 vCPUs (AMD EPYC, Intel Xeon).", "r²SCAN relaxation in our DFT code, 128 runs (166 atoms): 146 to 1,028 s each on 16 vCPUs (AMD EPYC, Intel Xeon).", "HSE06 single point in our DFT code, 4 runs (166 atoms): 544 to 955 s each on 16 vCPUs (AMD EPYC, Intel Xeon)."]}